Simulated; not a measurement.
{"formula": "Sc2BiSb", "space_group": "P6_3/mmc", "property": "optical response and colour of a metal", "method": {"name": "r²SCAN+rVV10", "program": "dft", "known_error": "In our tests on 21 metals, its reflectance near 633 nm missed the measured one by 4 percentage points in the median, but by 19 to 28 in copper, TiN and AuAl₂, and in an earlier test by 38 in VN."}, "notes": ["The spectrum is that of independent particles, without local fields or spin–orbit coupling. The free electrons' damping isn't calculated, but taken as 0.1 eV. The transitions between bands are smeared by 0.1 eV, and their lifetimes, which would smooth peaks and dips, are left out.", "A reflectance is a flat surface's at normal incidence, and the colour is that of its mirror reflection in daylight. They and ε are means over polarisations. The film is free-standing and has that mean ε, and the sunlight is AM1.5G. The sphere is far smaller than the wavelength, and a value for a range is a mean over photon energy.", "The lowest plasmon is taken as the first energy at which ε₁ rises through zero with an ε₂ under 2, or under 5 if that zero is sharp. The strongest peak of energy loss can lie far higher. Over 8 eV ε₁ often grazes zero, so the plasmon can be many eV wide, and another zero could have counted. Its energy hasn't been tested against measurement."], "structure": {"cell": {"a": 4.19, "c": 13.775}, "sites": [["Sc", "4f", "1/3", "2/3", 0.6197], ["Bi", "2c", "1/3", "2/3", 0.25], ["Sb", "2a", 0, 0, 0]], "relaxed_in": "r²SCAN+rVV10", "starting_structure": "a guess, made by putting other elements into another crystal's structure, and relaxing or resizing it with learned potentials"}, "values": {"unscreened_plasma_energy_of_free_electrons_eV": 2.39, "least_unscreened_plasma_energy_over_polarisations_eV": 2.13, "polarisation_of_plasmon_and_onset": "across c", "lowest_plasmon_eV": 15.55, "interband_onset_eV": null, "reflectance_percent": {"450 nm": 48, "550 nm": 48, "633 nm": 44, "650 nm": 44}, "permittivity_at_633_nm": {"ε1": 12, "ε2": 16}, "interband_ε2": {"0.5 eV": 9.3, "0.75 eV": 9.8, "1 eV": 13, "1.25 eV": 16, "1.5 eV": 16, "2 eV": 16, "3 eV": 14, "5 eV": 8.1}, "colour_CIELAB": {"L*": 74, "a*": -3, "b*": 0, "C*": 3}, "sunlight_absorbed_by_an_opaque_piece_percent": 55, "daylight_through_a_10_nm_film_percent": 24, "width_of_hyperbolic_range_eV": 0.0, "absorption_of_a_small_sphere_in_water_um2_per_um3": {"400 to 700 nm": 12, "700 to 1350 nm": 4.4}, "mean_interband_ε2_from_800_to_2500_nm": 13}, "ground_state": {"method": "r²SCAN+rVV10", "program": "dft", "energy_above_hull_meV_per_atom": 0, "magnetic_order": "none"}, "notes_on_the_results": {"notes": ["The free electrons' plasma energy is 2.39 eV (2.5 across c and 2.1 along c). The plasmon is given for light polarised across c, where the crystal conducts best. That polarisation's ε₁ first rises through zero at 0.47 eV, but with an ε₂ of 18 that is too damped to count as a plasmon. The lowest zero that is sharp, or has little loss, is the plasmon at 15.55 eV.", "Up to 8 eV, the mean ε₂ of the transitions between bands has a local peak of 19 at 2.4 eV. For light polarised across c, the ε₂ of the transitions between bands is already over 1 at 0.3 eV, the lowest energy that is looked at, so no onset is given. A clear window, in which it stays under 1 just above the plasmon, is looked for only where the plasmon lies under 5 eV.", "At 633 nm, depending on the polarisation, it reflects 42% across c and 48% along c, a contrast of 6 points.", "The absorption of a small sphere of it in water has no strong, clear peak between 0.5 and 5 eV, but rises to 61 μm² per μm³ by 5 eV. The sphere's plasmon needs ε₁ near −3.5 and a small ε₂.", "From 3.34 eV to 4.15 eV, ε₁ is negative for one polarisation and positive for another, and that is the widest of several such stretches. But to count as hyperbolic it has to be larger in size than ε₂ in both, and no such range is 0.05 eV wide. Within that stretch it comes nearest at 3.84 eV, where ε is 1.6 + 11i across c and −2.2 + 9.9i along c.", "The remaining notes are on the crystal's structure and ground state.", "An estimate puts this formula's other structure higher. It rests on a stored DFT result in the DFT code's r²SCAN, shifted by a fit to the scale of the DFT code's r²SCAN+rVV10. Only the shift depends on a structure that a learned potential relaxed."]}, "run_times": {"this_property": ["r²SCAN+rVV10 single point with independent-particle optics (8 atoms, 484 k-points, 78 empty bands, k·p interpolation between the k-points): 22 min on 4 vCPUs (AMD EPYC)."]}}